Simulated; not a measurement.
{"material": "amorphous Al₆₇Si₃₃ oxide", "nominal_atomic_percent": {"Al": 25.14, "O": 62.48, "Si": 12.38}, "how_its_cells_were_made": "The learned potential PET-MAD-S 1.6 cooled 6 melts of about 100 atoms (starting temperature 3600 to 4100 K) at 80 to 91 K/ps, with its pressure corrected to DFT's, to 45% of their starting temperature, and then to 300 K in a few ps. VASP, in r²SCAN+rVV10 without spin, then relaxed each glass's atoms and volume at 0 K. Springs kept the hot anions from pairing. So fast a quench leaves more disorder than a real glass has, and the composition may really crystallise or unmix.", "cell": "Number 1 of 6. One cell's values scatter about the glass's.", "atoms_in_the_cell": {"Al": 24, "O": 60, "Si": 12}, "structure": {"method": "A learned potential's quench, last relaxed in r²SCAN+rVV10 by our DFT code.", "cubic_cell_side_angstrom": 10.42, "positions_angstrom": {"Al": [[5.76, 5.42, 2.64], [8.65, 6.52, 0.18], [10.39, 6.67, 8.02], [5.39, 3.74, 10.19], [0.49, 7.41, 5.33], [2.87, 3.36, 8.86], [2.59, 8.52, 8.51], [1.83, 10.2, 2.22], [8.93, 0.25, 0.14], [3.33, 7.04, 3.72], [0.97, 5.19, 0.1], [1.78, 9.7, 4.86], [3.58, 0.42, 7.46], [0.34, 4.7, 5.29], [4.64, 0.5, 3.55], [8.66, 0.72, 6.11], [6.61, 1.28, 8.45], [5.19, 8.48, 1.77], [6.33, 8.22, 4.06], [10.35, 9.71, 7.64], [2.44, 2.34, 5.95], [0.14, 2.67, 7.78], [1.38, 0.72, 9.81], [4.85, 7.76, 6.39]], "O": [[5.7, 9.59, 3.06], [9.21, 3.67, 8.19], [1.67, 4.99, 4.14], [4.09, 5.35, 3.47], [5.27, 3.48, 6.31], [7.7, 5.17, 10.0], [5.18, 0.53, 8.07], [10.14, 6.21, 9.68], [8.5, 9.63, 7.1], [0.87, 8.21, 8.19], [1.68, 6.28, 1.27], [8.05, 8.04, 3.85], [4.62, 4.38, 8.72], [5.2, 1.03, 5.11], [0.64, 6.05, 6.51], [1.55, 9.01, 1.01], [2.41, 0.53, 5.98], [2.13, 1.11, 1.04], [3.88, 2.68, 10.29], [7.24, 1.68, 6.71], [8.92, 10.17, 1.81], [0.38, 9.1, 5.92], [7.41, 0.08, 9.55], [1.98, 7.86, 4.48], [6.76, 2.89, 9.26], [1.28, 2.29, 9.07], [10.27, 10.29, 9.45], [3.56, 7.81, 2.06], [2.48, 10.28, 8.78], [3.2, 2.9, 4.51], [3.01, 10.2, 3.52], [4.52, 1.53, 2.16], [2.73, 3.53, 2.06], [3.11, 7.6, 9.85], [3.27, 2.29, 7.49], [4.73, 6.09, 6.75], [5.49, 9.01, 0.2], [8.98, 6.41, 1.85], [3.67, 8.8, 7.14], [5.57, 4.4, 1.31], [8.69, 0.61, 4.42], [6.03, 7.12, 2.48], [4.63, 7.76, 4.63], [0.16, 3.99, 1.01], [6.57, 8.21, 5.91], [10.27, 1.85, 2.6], [1.0, 3.32, 6.34], [6.84, 2.91, 4.35], [7.4, 5.37, 3.69], [10.08, 1.08, 7.09], [0.57, 10.07, 3.47], [1.94, 4.78, 9.16], [6.5, 8.26, 8.29], [9.3, 3.82, 4.84], [9.09, 1.97, 0.23], [8.8, 7.14, 7.36], [6.97, 4.89, 7.55], [8.06, 8.16, 10.32], [9.87, 6.36, 4.36], [8.32, 3.44, 2.31]], "Si": [[2.4, 7.63, 0.86], [6.8, 8.94, 9.73], [6.08, 2.27, 5.62], [9.6, 2.86, 1.47], [3.35, 2.23, 1.35], [7.66, 8.22, 7.13], [8.07, 3.81, 3.84], [7.81, 4.18, 8.75], [9.58, 0.44, 3.1], [2.89, 4.15, 3.56], [5.37, 4.76, 7.31], [8.62, 6.64, 3.36]]}}, "density": {"method": "The volume that VASP's r²SCAN+rVV10 gave after the learned potential's quench.", "known_error": "It was 4% from the measured density (root mean square) in 45 oxide glasses and dense films.", "g_per_cm3": 2.85}, "thermal_conductivity": {"method": "Calculated by the harmonic theory of Allen and Feldman, in r²SCAN+rVV10 without spin, by our plane-wave PAW DFT code. That relaxed the cell's atoms again at its volume, to 0.003 eV/Å, and found its force constants by perturbation theory, at 500 eV and Γ. They were interpolated to 4×4×4 wavevectors, with the long-ranged forces of the Born charges. A mode's diffusivity sums its couplings to the others by the heat flux, and we gave that sum's delta function a Gaussian's standard deviation of 1.6 meV, which is four spacings of the lower half of the modes. The modes have Bose–Einstein statistics, and the structure is frozen at every temperature. Anharmonicity, the long free paths of sound waves, any electrons' heat and a film's interfaces are left out.", "known_error": "It usually reads low, and it failed its check on films. For about 55 bulk oxide glasses at room temperature, it gave a median 0.8 of the measured value, and 0.65 to 1.1 for eight in ten. About a quarter of those were measured as diffusivities, which we multiplied by our own heat capacities. For 19 oxide and nitride films the median was 0.8 too, but that range was 0.5 to 1.6, and it predicted the changes between one laboratory's films no better than assuming none. In–Zn and In–Ga–Zn oxides read 0.45 to 0.75, and no oxide of Hf or Zr could be checked. Other temperatures are nearly unchecked, and the cold values can be much lower still, as Si₃N₄'s was at 100 K.", "at_300_k_w_per_m_k": 1.22, "along_x_y_and_z_at_300_k_w_per_m_k": [1.15, 1.19, 1.33], "by_temperature_w_per_m_k": {"100 K": 0.529, "150 K": 0.79, "200 K": 0.981, "250 K": 1.12, "300 K": 1.22, "400 K": 1.36, "500 K": 1.44, "600 K": 1.49}}, "dielectric_response": {"method": "Perturbation theory in r²SCAN+rVV10 by our DFT code, on a shifted 2×2×2 mesh, with the ions' part from the harmonic modes at Γ. One soft mode can dominate that part in a cell.", "known_error": "These weren't themselves checked against measurements. In 356 oxide cells both constants were a median 2% above those of a method in VASP, whose static constant erred by about 25% against measured oxides. That one was 1.6 to 1.8 times too high for five of nine films with much La or Zr, and only 0.4 to 0.6 of the four highest measured constants, those of Nb₂O₅, SrTa₂O₆, LaLuO₃ and a bismuth borate.", "electronic_dielectric_constant": 2.6, "static_dielectric_constant": 6.62, "mean_born_charges_e": {"Al": 2.76, "O": -1.74, "Si": 3.16}}, "run_times": ["r²SCAN+rVV10 relaxation, perturbation theory with a field and Allen–Feldman sums in our DFT code (96 atoms): 293 s on 16 vCPUs (AMD EPYC)."]}